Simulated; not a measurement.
{"series": "RhO(MeCp)* → Rh(MeCp)* + O* (MeCp is methylcyclopentadienyl, C6H7), on the clean faces of conductors", "what_changes": "the face", "about": "These values are gathered from the members' own records, and the series may have further members that aren't given here. A pair of members is compared in the methods that have both. The methods disagree on it if two put it in opposite orders, each by more than any stated margin, and it's otherwise too close to tell if one is within that margin. Signs are counted likewise. A percentage is null where the mean size is within the margin. Agreement between methods doesn't show that they're right.", "quantities": [{"quantity": "the reaction's energy, in eV", "methods_and_checks": ["Plane-wave PAW DFT. rev-vdW-DF2 made the structures and vibrations, from starts that learned potentials proposed, and r²SCAN+rVV10, optB88-vdW and RPBE are single points on those structures. optB88-vdW is close kin to rev-vdW-DF2, so their agreement shows little, and RPBE has no dispersion, so it binds large fragments too weakly. A star marks what is adsorbed. Each fragment is alone in its cell on a clean face, where a film that grows is crowded and rough. Energies are electronic, with no zero-point energy unless they say so. Against 9 binding energies of H, O and small molecules on Ru, Rh and Ir, derived from measurements, the mean absolute error was 0.33 eV (29% of the mean size) in rev-vdW-DF2, 0.49 (43%) in r²SCAN+rVV10, 0.33 (29%) in optB88-vdW and 0.29 (25%) in RPBE. In rev-vdW-DF2, all of them were too strong. RPBE's error is mostly that of NH₃ and two alkanes, which it binds too weakly or not at all. In rev-vdW-DF2, 7 differences between them of over 0.2 eV (0.61 on average) were 25% off, and 100% had the right sign. So rev-vdW-DF2 missed our pass mark (0.2 eV and 25%, with differences under 50% off and 85% right in sign). Trends between faces are barely tested. No measured case had a halogen, a precursor or a large ligand, or was on Mo or a compound. In all 26 whole reactions that were checked against tabulated enthalpies (of metal halides, carbonyls and RuO₄), all four methods put the way from the gaseous precursor to the film too far uphill, by a mean 1.6 to 1.9 eV a molecule (47% to 57% of the mean size). Their spread doesn't show this error, and how it's shared among the steps is unknown."], "members": [{"member": "Rh(100)", "note": "Rh(MeCp)* has a ligand that touches its Rh only by another atom than the usual C, which is 3.08 Å away. Rh(MeCp)* has a ring that lies on the slab, and holds its Rh by only one carbon, so it's well on the way to splitting.", "rev-vdW-DF2": -0.22, "r²SCAN+rVV10": -0.35, "optB88-vdW": -0.22, "RPBE": -0.08}, {"member": "Rh(111)", "rev-vdW-DF2": -0.26, "r²SCAN+rVV10": -0.28, "optB88-vdW": -0.26, "RPBE": -0.34}, {"member": "Rh(211)", "note": "RhO(MeCp)* has a ligand that touches its Rh only by another atom than the usual C, which is 3.45 Å away. RhO(MeCp)* is 0.24 eV higher in rev-vdW-DF2 in the lowest pose found with no bond past the usual limit. Rh(MeCp)* has a ring that lies on the slab, and holds its Rh by only one carbon, so it's well on the way to splitting.", "rev-vdW-DF2": -0.2, "r²SCAN+rVV10": -0.1, "optB88-vdW": -0.22, "RPBE": -0.56}], "agreement": {"margin": 0.05, "all methods but RPBE": {"on_each_member's_sign": {"agree": 3, "disagree": 0}, "on_each_pair's_order": {"agree": 0, "disagree": 0, "too_close_to_tell": 3}}, "all methods": {"on_each_member's_sign": {"agree": 3, "disagree": 0}, "on_each_pair's_order": {"agree": 0, "disagree": 3}}, "r²SCAN+rVV10 against rev-vdW-DF2": {"on_each_member's_sign": {"agree": 3, "disagree": 0}, "on_each_pair's_order": {"agree": 1, "disagree": 0, "too_close_to_tell": 2}, "mean_difference": -0.0167, "mean_absolute_difference_as_percent_of_the_mean_size": 36.8, "mean_absolute_difference_in_changes_between_members_as_percent_of_their_mean_size": null}, "optB88-vdW against rev-vdW-DF2": {"on_each_member's_sign": {"agree": 3, "disagree": 0}, "on_each_pair's_order": {"agree": 0, "disagree": 0, "too_close_to_tell": 3}, "mean_difference": -0.00667, "mean_absolute_difference_as_percent_of_the_mean_size": 2.9, "mean_absolute_difference_in_changes_between_members_as_percent_of_their_mean_size": null}, "RPBE against rev-vdW-DF2": {"on_each_member's_sign": {"agree": 3, "disagree": 0}, "on_each_pair's_order": {"agree": 0, "disagree": 1, "too_close_to_tell": 2}, "mean_difference": -0.1, "mean_absolute_difference_as_percent_of_the_mean_size": 85.3, "mean_absolute_difference_in_changes_between_members_as_percent_of_their_mean_size": null}}}, {"quantity": "the barrier, as the rise from the reactants to the highest of them, the top and the products, in eV", "methods_and_checks": ["Plane-wave PAW DFT. rev-vdW-DF2 made the structures and vibrations, from starts that learned potentials proposed, and r²SCAN+rVV10, optB88-vdW and RPBE are single points on those structures. optB88-vdW is close kin to rev-vdW-DF2, so their agreement shows little, and RPBE has no dispersion, so it binds large fragments too weakly. A star marks what is adsorbed. Each fragment is alone in its cell on a clean face, where a film that grows is crowded and rough. Energies are electronic, with no zero-point energy unless they say so. Against 15 barriers of small molecules on Ru, Rh, Ir and NiAl, derived from measurements (three are those of functionals that match molecular beams, one of them RPBE), the mean absolute error was 0.41 eV (46% of the mean size) in rev-vdW-DF2, 0.50 (55%) in r²SCAN+rVV10, 0.35 (39%) in optB88-vdW and 0.16 (18%) in RPBE. On average rev-vdW-DF2 put the 7 from the gas 0.56 eV (77%) too low, the 5 splittings on the surface 0.29 eV (31%) too low and the 3 recombinations 0.28 eV (22%) too high. In rev-vdW-DF2, 29 differences between them of over 0.2 eV (0.87 on average) were 58% off, and 86% had the right sign. So rev-vdW-DF2 missed our pass mark (0.2 eV and 25%, with differences under 50% off and 85% right in sign). RPBE met it. Trends between faces are barely tested. No measured case had a halogen, a precursor or a large ligand, or was on Mo or a silicide. In all 26 whole reactions that were checked against tabulated enthalpies (of metal halides, carbonyls and RuO₄), all four methods put the way from the gaseous precursor to the film too far uphill, by a mean 1.6 to 1.9 eV a molecule (47% to 57% of the mean size). Their spread doesn't show this error, and how it's shared among the steps is unknown."], "members": [{"member": "Rh(100)", "note": "Rh(MeCp)* has a ligand that touches its Rh only by another atom than the usual C, which is 3.08 Å away. Rh(MeCp)* has a ring that lies on the slab, and holds its Rh by only one carbon, so it's well on the way to splitting.", "rev-vdW-DF2": 0.34, "r²SCAN+rVV10": 0.31, "optB88-vdW": 0.33, "RPBE": 0.44}, {"member": "Rh(111)", "rev-vdW-DF2": 0.16, "r²SCAN+rVV10": 0.16, "optB88-vdW": 0.16, "RPBE": 0.06}, {"member": "Rh(211)", "note": "RhO(MeCp)* has a ligand that touches its Rh only by another atom than the usual C, which is 3.45 Å away. RhO(MeCp)* is 0.24 eV higher in rev-vdW-DF2 in the lowest pose found with no bond past the usual limit. Rh(MeCp)* has a ring that lies on the slab, and holds its Rh by only one carbon, so it's well on the way to splitting. ", "rev-vdW-DF2": 0.36, "r²SCAN+rVV10": 0.44, "optB88-vdW": 0.32, "RPBE": 0.15}], "agreement": {"margin": 0.05, "all methods but RPBE": {"on_each_member's_sign": {"agree": 3, "disagree": 0}, "on_each_pair's_order": {"agree": 2, "disagree": 0, "too_close_to_tell": 1}}, "all methods": {"on_each_member's_sign": {"agree": 3, "disagree": 0}, "on_each_pair's_order": {"agree": 2, "disagree": 1}}, "r²SCAN+rVV10 against rev-vdW-DF2": {"on_each_member's_sign": {"agree": 3, "disagree": 0}, "on_each_pair's_order": {"agree": 2, "disagree": 0, "too_close_to_tell": 1}, "mean_difference": 0.0167, "mean_absolute_difference_as_percent_of_the_mean_size": 12.8, "mean_absolute_difference_in_changes_between_members_as_percent_of_their_mean_size": 55.0}, "optB88-vdW against rev-vdW-DF2": {"on_each_member's_sign": {"agree": 3, "disagree": 0}, "on_each_pair's_order": {"agree": 2, "disagree": 0, "too_close_to_tell": 1}, "mean_difference": -0.0167, "mean_absolute_difference_as_percent_of_the_mean_size": 5.8, "mean_absolute_difference_in_changes_between_members_as_percent_of_their_mean_size": 20.0}, "RPBE against rev-vdW-DF2": {"on_each_member's_sign": {"agree": 3, "disagree": 0}, "on_each_pair's_order": {"agree": 2, "disagree": 0, "too_close_to_tell": 1}, "mean_difference": -0.07, "mean_absolute_difference_as_percent_of_the_mean_size": 47.7, "mean_absolute_difference_in_changes_between_members_as_percent_of_their_mean_size": 155.0}}}]}